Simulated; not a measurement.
{"formula": "LiTlBaBr4", "space_group": "P2_1/m", "property": "orbital make-up of the electronic states", "method": {"name": "r²SCAN+rVV10, with Löwdin's projections of the states", "program": "our DFT code", "known_error": "In our tests on 61 crystals, our DFT code and VASP agreed within 0.05 eV on a centre and 1 point on a share nine times in ten, but another choice of orbitals often changes a share by 10 to 60% of itself, and typically moves a centre by 0.1 eV, or by 0.3 for an early metal's d and 0.7 for a metal's p."}, "notes": ["Our DFT code projects the states on free atoms' orbitals, made orthogonal by Löwdin's method, and our own script averages over energy, so counts and shares are approximate.", "A shell's centre is the mean energy of the middle 80% of its filled states, over all its element's atoms, and its marks are the means around their 10% and 90% points. Its count includes its share of the bonds, so a formally empty shell has one too.", "Energies are from the valence-band top, and states are counted down to −17 eV. A shell may have gaps between its marks, so its centre is a mean and needn't be a level. Weight in a distant band can pull a mark far out, and the centre too.", "The shares of the highest filled and the lowest empty state are means over any states that are degenerate with them. Those within 0.3 eV can differ, since a flatter band nearby can outweigh that state.", "The rest of the states lies in shells that aren't named, such as most elements' outer s, or in no orbital, as between the atoms. Most metals' empty p shells aren't projected on, so their neighbours' counts and shares take in part of that weight.", "The empty d shell of Ba is projected on for the shares, and not for the counts.", "The d shell of Ba is wide enough to take in part of the neighbours' states, so its weight in the filled states can be too high.", "These states are calculated without spin–orbit coupling, which would split Ba 5p, Br 4p and Tl 6p.", "The remaining notes are on the crystal's structure and ground state.", "Without spin–orbit coupling, the gap in r²SCAN+rVV10 of a halide of Tl or Pb is typically about 10% too narrow.", "With spin–orbit coupling a gap in r²SCAN+rVV10 is usually too narrow, so it needn't be nearer the real one than the gap without."], "values": {"filled_shells": {"Tl 6s": {"electrons_per_atom": 2.0, "centre_eV": -3.17, "lower_mark_eV": -4.1, "upper_mark_eV": -0.3}, "Tl 6p": {"electrons_per_atom": 0.8, "centre_eV": null, "lower_mark_eV": null, "upper_mark_eV": -1.1}, "Ba 5p": {"electrons_per_atom": 6.0, "centre_eV": -11.4, "lower_mark_eV": -11.9, "upper_mark_eV": -11.3}, "Br 4p": {"electrons_per_atom": 5.7, "centre_eV": -1.25, "lower_mark_eV": -2.3, "upper_mark_eV": -0.4}}, "shares_within_0.3_eV_of_the_valence_band_top_percent": {"Br 4p": 85, "Tl 6s": 12, "Ba 5d": 1, "the rest": 1}, "shares_within_0.3_eV_of_the_conduction_band_bottom_percent": {"Tl 6p": 57, "Ba 5d": 22, "Br 4p": 6, "the rest": 16}, "shares_of_the_highest_filled_state_percent": {"Br 4p": 98, "Ba 5d": 1, "the rest": 1}, "shares_of_the_lowest_empty_state_percent": {"Tl 6p": 70, "Ba 5d": 13, "Br 4p": 3, "the rest": 14}}, "structure": {"cell": {"a": 7.304, "b": 7.184, "c": 8.988, "beta": 108.52}, "sites": [["Li", "2e", 0.2144, 0.25, 0.2897], ["Tl", "2e", 0.7313, 0.25, 0.9355], ["Ba", "2e", 0.7672, 0.25, 0.4443], ["Br", "2e", 0.4029, 0.25, 0.5774], ["Br", "2e", 0.418, 0.25, 0.1204], ["Br", "4f", 0.0163, 0.006, 0.7484]], "relaxed_in": "r²SCAN+rVV10", "starting_structure": "a calculated one from the Alexandria database"}, "ground_state": {"method": "r²SCAN+rVV10", "program": "our DFT code", "energy_above_hull_meV_per_atom": 53, "magnetic_order": "none"}, "notes_on_the_results": {"notes": ["Part of Tl 6p lies far down, among the s bands, which pull its lower mark down to −13.6 eV, and can pull its centre too, which comes out at −3.68 eV, so neither is given as a value.", "The highest energy at which Ba 5p holds most of the states is −11.21 eV, and the next band begins 1.55 eV above that."]}, "run_times": {"this_property": ["Our DFT code, r²SCAN+rVV10 single point with density of states, 2 runs (14 atoms, 48 k-points, 448-point k-mesh for the density of states): 54 to 69 s each on 16 vCPUs (Intel Xeon).", "Of these, the runs added for the analysis of the shells (methods run: r²SCAN+rVV10) used 18 vCPU-minutes.", "Of these, the runs added for the analysis of the band edges (methods run: r²SCAN+rVV10) used 14 vCPU-minutes.", "A calculation may also rest on runs that weren't added for it."]}}